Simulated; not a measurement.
{"formula": "Hf2ZrSb", "space_group": "Cmcm", "property": "electric field gradients and quadrupole couplings", "method": {"name": "r²SCAN", "program": "dft", "known_error": "In our tests on 74 crystals, 83 quadrupole couplings of various elements lay typically 10% from the measured ones, and within 25% four times in five, though small ones can be far off."}, "notes": ["The gradients are for atoms at rest. Vzz is the tensor's principal value of largest size. A coupling is the size of eQVzz/h, for the isotope's tabulated quadrupole moment Q (Stone, IAEA, INDC(NDS)-0833, 2021).", "Spin–orbit coupling is left out, which can move the gradients at and beside Hf and Sb. In our tests it moved some heavy elements' by next to nothing, and Bi's in Bi₂Se₃ by over half."], "caution": "Some of these results are doubtful; see the notes after them.", "structure": {"cell": {"a": 3.664, "b": 10.839, "c": 9.07}, "sites": [["Hf", "8f", 0, 0.1328, 0.0325], ["Zr", "4c", 0, 0.4446, 0.25], ["Sb", "4c", 0, 0.7286, 0.25]], "relaxed_in": "r²SCAN", "starting_structure": "a calculated one from the Alexandria database"}, "values": {"sites": {"Hf": {"Vzz_1e21_V_per_m2": 4.5, "asymmetry": 0.5, "isotope": "177Hf", "quadrupole_coupling_size_MHz": 367, "highest_NQR_line_MHz": 76.5}, "Zr": {"Vzz_1e21_V_per_m2": 6.52, "asymmetry": 0.83, "isotope": "91Zr", "quadrupole_coupling_size_MHz": 27.8, "highest_NQR_line_MHz": 7.54}, "Sb": {"Vzz_1e21_V_per_m2": -4.47, "asymmetry": 0.23, "Vzz_axis": "along a", "isotope": "121Sb", "quadrupole_coupling_size_MHz": 58.7, "highest_NQR_line_MHz": 17.4}}}, "ground_state": {"method": "r²SCAN", "program": "dft", "energy_above_hull_meV_per_atom": 37, "magnetic_order": "none"}, "notes_on_the_results": {"notes": ["By Löwdin's projections, Sb's p orbital along the axis of Vzz holds 1.24 electrons, and the two across it 1.24 each on average. These counts move charge from anions to cations, so they compare only between sites with like neighbours, and to about 0.03 electron. In our tests an imbalance of under 0.2 electron followed the gradient poorly.", "At Hf and Zr, a coarser mesh of k-points may change the gradient by up to a quarter, or by 0.04 × 10²¹ V/m² where it is small.", "Where the asymmetry is near 1, Vzz's sign and axis say little.", "The remaining notes are on the crystal's structure and ground state.", "Another structure of this formula, one from Alexandria in space group P2_1/m, lies 30 meV per atom below the crystal."]}, "run_times": {"this_property": ["r²SCAN single point with electric field gradients, 2 runs (8 atoms): 30 s (1,080 k-points) and 31 s (2,304 k-points) on 16 vCPUs.", "r²SCAN single point (8 atoms, 600 k-points): 33 s on 4 vCPUs (AMD EPYC).", "Together these used 18 vCPU-minutes."]}}